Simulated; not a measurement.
{"formula": "Mo2Se3S", "space_group": "P-6m2", "property": "Bader charges", "method": {"name": "r²SCAN+rVV10, with Bader's analysis of the density", "program": "our DFT code", "known_error": "In our tests on over 100 crystals, our DFT code's and VASP's mean charges of an element differed by 0.01 e in the median, and by about 0.3 e at most, in perchlorates, where our DFT code's match a calculation with all the electrons."}, "notes": ["Sites are numbered by element in the order of the structure's list, and are given only where an element's atoms differ by 0.05 e or more.", "A Bader charge is not an oxidation state: in a salt it's usually smaller, and in an alloy it also counts how the atoms share the space.", "Our own script averages the atoms' charges, and gives any maximum of the density on a bond between two like atoms of a non-metal or metalloid to those atoms."], "caution": "The crystal's structure or ground state is in some doubt; see the notes after the results.", "structure": {"cell": {"a": 3.27, "c": 25.868}, "sites": [["Mo", "1a", 0, 0, 0], ["Mo", "1b", 0, 0, 0.5], ["Mo", "2h", "1/3", "2/3", 0.2456], ["Se", "2g", 0, 0, 0.1811], ["Se", "2g", 0, 0, 0.3102], ["Se", "2h", "1/3", "2/3", 0.4355], ["S", "2h", "1/3", "2/3", 0.059]], "relaxed_in": "r²SCAN+rVV10", "starting_structure": "a calculated one from the Alexandria database"}, "values": {"mean_charges_e": {"Mo": 1.12, "Se": -0.52, "S": -0.68}, "charges_of_unlike_sites_e": {"Mo1": 1.34, "Mo2": 1.05, "Mo3": 1.05}, "mean_basin_volumes_Å3": {"Mo": 13.5, "Se": 23.7, "S": 21.9}}, "ground_state": {"method": "r²SCAN+rVV10", "program": "our DFT code", "energy_above_hull_meV_per_atom": 9, "magnetic_order": "none"}, "notes_on_the_results": {"notes": ["The remaining notes are on the crystal's structure and ground state.", "The crystal's relaxation began in space group P3m1 with 12 atoms in the primitive cell, and ended within 0.03 Å of the higher symmetry of space group P-6m2.", "In r²SCAN+rVV10, a gap as narrow as this crystal's is often half the real one, or less."]}, "run_times": {"this_property": ["Our DFT code, r²SCAN+rVV10 single point with Bader charges (12 atoms, 288 k-points): 39 s on 4 vCPUs (AMD EPYC)."]}}